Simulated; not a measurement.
{"property": "capture of carriers at a defect's level", "host": "β-Si₃N₄", "formula": "Si3N4", "space_group": "P6_3/m", "defect": "a vacancy of Si next to an interstitial O", "symbol": "v_Si–O_i", "level": "(-2/-3)", "method": "Every value is calculated by DFT, and not measured, in our plane-wave PAW DFT code. Each is under its method's name: the screened hybrid HSE06; DD-r²SCAN, which is r²SCAN with a share of 1/ε∞ = 0.248 of unscreened exact exchange; the middle-range hybrid HISS; or plain r²SCAN, whose gap is too narrow. The cell has 168 sites, on r²SCAN's lattice, with one mean-value k-point and smooth cutoffs centred on 510 eV (HSE06 and HISS) and 540 eV (DD-r²SCAN and r²SCAN). Each charge's start came from a search of many sites, shapes and spins in r²SCAN and HSE06, on an earlier build. HSE06 relaxed those starts. To find two states that a downhill path joins, one charge's structure is then given the other charge and relaxed. Each method relaxed both states at those spins, and followed each along the line through the minima, with closed shells kept unpolarised. Lower electronic states were searched for at both minima's structures, and not at the other points. The points take a looser SCF tolerance than the default, which moved a test's energy by under 0.2 meV. Where the carrier leaves its orbital on the defect, the difference of the two curves is extended as a straight line. Levels have Kumagai and Oba's correction (Phys. Rev. B 89, 195205), and count from that method's own band edges. The ions beyond the cell are added, as a second vibration that a point charge displaces, to the relaxation energies, Huang–Rhys factors, light, barriers and cross-sections. Cross-sections follow Alkauskas, Yan and Van de Walle (Phys. Rev. B 90, 075202), on each method's anharmonic curves. All take HSE06's electron–phonon coupling with the bands within 26 meV of the edge, uncorrected for the cell's charge, and a point charge's Sommerfeld factor at HSE06's harmonic mean mass. That analysis is by our own code. There is no spin–orbit coupling, dispersion term, vibrational entropy or narrowing of the gap by vibrations.", "lab_check": {"result": "This kind missed most of the marks that were set before it was compared with measurements. Only its levels passed. The figures are HSE06's, mostly for Si, Ge and GaN, and no gate oxide or silicon nitride was checked.", "levels": "Passed in HSE06 and DD-r²SCAN, and missed in the other two. 55 of 57 were found, and missed by 0.13 eV on average (10% of the gap), and by up to 0.67. DD-r²SCAN's missed by 0.13, HISS's by 0.18 and r²SCAN's by 0.28. Differences within a host missed by 0.14 eV, which is 90% of their mean size, though those over 0.2 eV had the right sign in 93% of pairs. The only three in oxides (Ga₂O₃ and ZnO) were all about 0.4 eV too shallow (34 to 71% of their depth). HSE06's gaps of GaN and AlN are 8% too narrow, and the other hybrids' 5 to 16% too wide. Oxides' gaps may be further off.", "relaxation_energies": "Missed. 20 were too large by 0.17 eV on average (53% of the measured mean), as an offset and not a factor, and the other hybrids' were larger still. In GaN about 0.07 eV of that comes from how the measured ones are defined. Changes within a host were good to 28%, and those over 0.1 eV had the right sign in 96% of pairs. Ten phonon energies were 37% too low, largely as they leave out the ions beyond the cell.", "light": "Missed. All 16 energies were too low, by 0.45 eV on average (17%; DD-r²SCAN's missed by 12% and HISS's by 11%) and by up to 1.3 in ZnO, though changes over 0.2 eV within a host all had the right sign. Ten widths in GaN were within 11% on average, but their order was unreliable.", "cross_sections": "Missed badly. 30 of 44 got a value. The 16 that release under three times their relaxation energy were off by a median factor of 10, and by up to 10⁵. The other 14 were off by a median factor of about 6,000, and by up to 10¹⁰ or more, nearly all too low, as were all 7 at attractive centres.", "barriers": "Missed. The cross-sections' own had a value for only 11, which missed by 0.02 eV on average, or as much as their size. Of the 16 classical barriers on the curves, 8 were under 0.1 eV, and the rest were 0.12 to 2.3 eV. So a high barrier or a small cross-section here doesn't show that the real capture is slow."}, "known_error": "A random sample, of 69 levels of 25 defects, was repeated in HSE06 in a cell about twice as large, at one k-point. In gaps over 2 eV the levels moved by 0.3% of the gap on average, the relaxation energies by 1.5% of their mean and the barriers by 5% of theirs. In narrower gaps those were 1.3%, 7% and 27%, the last mostly in a few cases. Cross-sections typically moved under twofold, but at worst by over 10⁵ (in Ge). By the later, fuller set of those repeats, about one in nine distances between the minima, and one in seven Huang–Rhys factors, moved by 10% or more. Searching 26 crossings in all coordinates changed their barriers by about 20% of their mean, and lowered 5 by over 0.1 eV. In a small cell, VASP's HSE06 repeated 172 sums of the two relaxation energies to 0.3% of their mean in the wider gaps, and to 0.5% in the narrower. In one more it ended in another electronic state, and was 55% higher. A barrier that rests on an extended curve is rough. Searching 61 defects again, with three times the random moves, found a lower state at 7 of their 183 stable charges (4%).", "definitions": "Q is the mass-weighted distance along the straight line from the higher charge's minimum (x = 0) to the lower's (x = 1). A charge's relaxation energy is its energy at the other's structure above its own minimum. Its phonon energy is from the cell's curvature along Q about that minimum, and its Huang–Rhys factor counts the phonons in its relaxation. A barrier on the curves is the least classical energy at which the two states meet, with the carrier at its band's edge. Tunnelling or a crossing off the line can make a real activation energy far lower, and a repulsive centre's field adds to it. Marcus's is (released − λ)²/4λ, for the mean relaxation energy λ, where the two are within twofold. A capture is inverted if it releases more than the final charge's relaxation energy. Light's energies are vertical ones, between the level and that band's edge. They're given where they lie in the gap and both charges keep the carrier on the defect, and don't show that it glows. A width is at half height, for a Gaussian. It takes one vibration along the line for all those in the cell, and so is narrower than they would give wherever soft and stiff ones both take part. A cross-section is for direct capture by many phonons alone, into one final structure, and is the coefficient over √(3kT/m), with the density-of-states mass. It leaves out capture through excited or hydrogen-like states, other vibrations, Auger capture and light, so a real one can be far larger. The carrier is taken to be in its band, though many oxides trap holes by themselves. A host's atom between the sites, with an empty site beside it, has sometimes just swung aside by about 1 Å, with its bonds whole. A small v is a vacancy.", "notes_with_values_in_HSE06_unless_they_name_another_method": ["Some of these results are doubtful; see the notes after them."], "band_gap_eV": {"HSE06": 5.77, "DD-r²SCAN": 6.95, "HISS": 6.62, "r²SCAN": 4.99}, "level_above_valence_band_eV": {"HSE06": 3.02, "DD-r²SCAN": 3.35, "HISS": 3.45, "r²SCAN": 2.3}, "distance_between_the_minima_u½Å": {"HSE06": 4.32, "DD-r²SCAN": 4.27, "HISS": 4.35, "r²SCAN": 4.15}, "longest_move_of_an_atom_Å": {"HSE06": 0.76, "DD-r²SCAN": 0.76, "HISS": 0.76, "r²SCAN": 0.76}, "part_of_each_relaxation_energy_from_ions_beyond_the_cell_eV": 0.21, "states": [{"charge": -2, "net_spin_μB": 0, "structure_in_HSE06": "One O lies between the sites, with 2 N at 1.47 Å. A 4-fold site of Si is empty, 1.63 Å from the O.", "relaxation_energy_eV": {"HSE06": 1.66, "DD-r²SCAN": 1.76, "HISS": 2.13, "r²SCAN": 1.03}, "phonon_energy_meV": {"HSE06": 88, "DD-r²SCAN": 88, "HISS": 98, "r²SCAN": 74}, "Huang_Rhys_factor": {"HSE06": 18.0, "DD-r²SCAN": 19.0, "HISS": 21.0, "r²SCAN": 13.0}}, {"charge": -3, "net_spin_μB": 1, "structure_in_HSE06": "One O lies between the sites, with 1 N at 1.32 Å. A 4-fold site of Si is empty, 1.90 Å from the O.", "relaxation_energy_eV": {"HSE06": 2.99, "DD-r²SCAN": 3.25, "HISS": 3.45, "r²SCAN": 2.72}, "phonon_energy_meV": {"HSE06": 33, "DD-r²SCAN": 34, "HISS": 35, "r²SCAN": 31}, "Huang_Rhys_factor": {"HSE06": 87.0, "DD-r²SCAN": 90.0, "HISS": 93.0, "r²SCAN": 83.0}}], "electron_capture": {"reaction": "v_Si–O_i(-2) + e⁻ → v_Si–O_i(-3)", "centre": "repulsive", "energy_released_eV": {"HSE06": 2.74, "DD-r²SCAN": 3.6, "HISS": 3.17, "r²SCAN": 2.69}, "barrier_rests_on_an_extended_curve_in": "r²SCAN", "barrier_on_the_curves_eV": {"HSE06": 0.02, "DD-r²SCAN": 0.05, "HISS": 0.02, "r²SCAN": 0.0}, "Marcus's_barrier_eV": {"HSE06": 0.02, "DD-r²SCAN": 0.12, "HISS": 0.01}, "emitted_light_eV": {"DD-r²SCAN": 0.35}, "absorbed_light_that_frees_the_carrier_eV": {"HSE06": 4.4, "DD-r²SCAN": 5.36, "HISS": 5.3, "r²SCAN": 3.72}, "no_cross_section": "No usable electron–phonon coupling was obtained."}, "hole_capture": {"reaction": "v_Si–O_i(-3) + h⁺ → v_Si–O_i(-2)", "centre": "attractive", "energy_released_eV": {"HSE06": 3.02, "DD-r²SCAN": 3.35, "HISS": 3.45, "r²SCAN": 2.3}, "barrier_on_the_curves_eV": {"HSE06": "not found, as the level stops moving", "DD-r²SCAN": "not found, as the level stops moving", "HISS": "not found, as the level stops moving", "r²SCAN": "not found, as the level stops moving"}, "Marcus's_barrier_eV": {"HSE06": 0.05, "DD-r²SCAN": 0.07, "HISS": 0.04}, "emitted_light_eV": {"HSE06": 1.37, "DD-r²SCAN": 1.59, "HISS": 1.33, "r²SCAN": 1.26}, "absorbed_light_that_frees_the_carrier_eV": {"DD-r²SCAN": 6.6}, "no_cross_section": "The curves give none."}, "agreement_between_methods": {"the_level_lies": {"in the gap's upper half": "HSE06 and HISS", "in the gap's lower half": "DD-r²SCAN and r²SCAN"}, "the_electron's_capture_is": {"not inverted": "HSE06, HISS and r²SCAN", "inverted": "DD-r²SCAN"}, "the_hole's_capture_is": {"inverted": "HSE06, DD-r²SCAN, HISS and r²SCAN"}, "range_of_λ_among_the_hybrids_as_percent_of_its_mean": 18}, "atoms_in_HSE06": {"orbital_that_takes_the_carrier": "By Löwdin's projections at x = 0.43 and one k-point, which can make like atoms differ, it has 38% on O1 (mostly p), 31% on N1 (mostly p) and 11% on N2 (mostly p), and 1% on the half of the atoms that is furthest from the defect.", "bonds_and_near_distances_that_change_most_Å_from_-2_to_-3": ["N1–O1 1.467 → 2.708", "N2–N1 2.512 → 3.157", "N4–N1 3.049 → 3.275", "N2–N3 2.911 → 3.100", "N2–O1 1.475 → 1.316", "Si1–N1 1.764 → 1.617", "N1–Si2 1.748 → 1.608", "N5–Si2 1.722 → 1.784", "Si3–N6 1.743 → 1.694"], "shortest_distances_between_a_vacancy's_neighbours_Å": ["N–N 2.51 → 3.16 (2.81 in the perfect crystal)", "N–N 2.91 → 3.10 (2.78 in the perfect crystal)", "N–N 3.01 → 3.04 (2.84 in the perfect crystal)", "N–N 3.06 → 3.03 (2.84 in the perfect crystal)", "N–N 3.06 → 3.16 (2.81 in the perfect crystal)", "N–N 3.05 → 3.27 (2.91 in the perfect crystal)"], "columns": "atom | place at x = 0, in Å from the defect's middle | move to x = 1, in Å | moments at x = 0 and 1, in μB | Bader charges likewise", "nearest_atoms": ["O1 | 0.55 0.52 0.32 | 0.16 0.40 -0.63 | 0.00 0.57 | -0.41 -0.46", "N1 | 0.36 -0.71 1.10 | -0.06 -0.50 0.22 | 0.00 0.01 | -1.39 -2.28", "N2 | -0.67 1.19 -0.18 | 0.13 0.17 -0.13 | 0.00 0.26 | -1.40 -1.21", "N3 | -2.26 -1.24 -0.29 | 0.00 0.03 -0.03 | 0.00 0.01 | -2.30 -2.29", "N4 | 0.33 -1.12 -1.92 | -0.04 -0.09 -0.03 | 0.00 0.01 | -2.30 -2.29", "Si1 | 1.87 -1.62 1.08 | -0.04 -0.07 0.07 | 0.00 0.00 | 3.17 3.18", "Si2 | -0.57 -0.45 2.56 | 0.05 -0.12 -0.01 | 0.00 0.00 | 3.17 3.18", "N5 | -0.76 1.26 2.63 | 0.04 -0.06 -0.02 | 0.00 0.00 | -2.40 -2.40", "N6 | 1.64 -3.34 1.14 | 0.08 -0.10 0.00 | 0.00 0.00 | -2.39 -2.40", "Si3 | 3.02 -4.40 1.14 | 0.05 -0.05 0.00 | 0.00 0.00 | 3.18 3.19"]}, "curves_in_HSE06": {"columns": "x | Q in u½Å | the cell's energy in eV above its own minimum, of v_Si–O_i(-2) | of v_Si–O_i(-3). Brackets mark a point that the curve leaves out, as one charge's electrons are changing their state there or before it, and a dash one that wasn't obtained.", "points": ["-0.29 | -1.27 | 2.676 | (5.920)", "-0.24 | -1.02 | 1.452 | (4.689)", "-0.17 | -0.73 | 0.618 | 3.832", "-0.13 | -0.58 | 0.353 | 3.536", "0.00 | 0.00 | 0.000 | 2.783", "0.14 | 0.62 | 0.196 | 1.934", "0.29 | 1.23 | 0.540 | 1.163", "0.43 | 1.85 | 0.846 | 0.671", "0.57 | 2.47 | 1.074 | 0.380", "0.71 | 3.09 | 1.229 | 0.183", "0.86 | 3.70 | 1.339 | 0.049", "1.00 | 4.32 | 1.450 | 0.000", "1.24 | 5.37 | 1.736 | 0.145", "1.50 | 6.47 | 2.256 | 0.593", "1.77 | 7.64 | 3.135 | 1.410", "2.04 | 8.81 | 4.379 | 2.621"]}, "host_crystal": {"primitive_cell_Å": ["0.0000 0.0000 -2.9061", "3.8027 -6.5865 0.0000", "-7.6055 0.0000 0.0000"], "supercell_matrix": [[0, 2, 1], [0, 1, -1], [-4, -1, 0]], "nearest_image_Å": 13.2, "means_over_directions_in_r²SCAN": {"optical_permittivity": 4.02, "static_permittivity": 7.75, "mean_longitudinal_optical_phonon_meV": 130}, "masses_of_one_band_and_valley_in_HSE06": {"electron": {"density_of_states": 0.71, "harmonic_mean": 0.47}, "hole": {"density_of_states": 1.0, "harmonic_mean": 0.96}}}, "notes_on_the_results": {"notes_with_values_in_HSE06_unless_they_name_another_method": ["This v_Si–O_i(-2) lies 0.08 eV above the lowest that was found at that charge, and so is metastable. The level between the two charges' lowest states is at 3.10 eV from the valence band's edge.", "The search for starts, in HSE06 or r²SCAN, met a state well under its own lowest v_Si–O_i(-2), at this charge or another, in which the host had rearranged further or another defect had formed. That state wasn't taken as a start.", "At the other charge's structure v_Si–O_i(-2) has a lower electronic state than the one whose values are given: by 0.50 eV in HSE06 (net spin 2 μB), 0.75 eV in DD-r²SCAN (net spin 2 μB), 0.86 eV in HISS (net spin 2 μB) and 0.30 eV in r²SCAN (net spin 2 μB).", "In HSE06, DD-r²SCAN, HISS and r²SCAN the level stops moving along the line before it reaches the valence band. An excited state, which an extended curve may follow, or other motions could still take it there, so this doesn't show that holes are captured slowly.", "In HSE06, DD-r²SCAN, HISS and r²SCAN an atom moves by over 0.6 Å, so one straight vibration describes the change only roughly.", "In r²SCAN the carrier changes its orbital on the defect between the minima. The curves keep to one orbital, so barriers beyond that change are less sure."]}, "run_times": ["HSE06 relaxation and search for lower electronic states in our DFT code, 4 runs (168 atoms): 17 to 39 s each on one H100.", "HSE06 in our DFT code: both charges' relaxations, the points of both curves, and the searches for lower electronic states (168 atoms): 215 s on one H100.", "HSE06 relaxation of the perfect supercell, and band edges in the primitive cell, in our DFT code (168 atoms): 12 s on one H200.", "HSE06 electron–phonon couplings with the band edges in our DFT code (168 atoms): 50 s on one H100.", "DD-r²SCAN in our DFT code: both charges' relaxations, the points of both curves, and the searches for lower electronic states (168 atoms): 286 s on one H100.", "DD-r²SCAN relaxation of the perfect supercell, and band edges in the primitive cell, in our DFT code (168 atoms): 16 s on one H200.", "HISS in our DFT code: both charges' relaxations, the points of both curves, and the searches for lower electronic states (168 atoms): 253 s on one H100.", "HISS relaxation of the perfect supercell, and band edges in the primitive cell, in our DFT code (168 atoms): 27 s on one H200.", "r²SCAN in our DFT code: both charges' relaxations, the points of both curves, and the searches for lower electronic states (168 atoms): 811 s on 32 vCPUs (AMD EPYC 9755).", "r²SCAN relaxation of the perfect supercell, and band edges in the primitive cell, in our DFT code (168 atoms): 9 s on 32 vCPUs (AMD EPYC)."]}